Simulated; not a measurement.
{"formula": "MgCoSn2V3(PO4)6", "space_group": "P1", "property": "relaxed structure and formation energy", "method": {"name": "r²SCAN+U (U = 2.3 eV on Co and 1 eV on V)", "program": "dft", "known_error": "On oxides and halides with a U in our tests, it missed measured formation enthalpies by 0.03 eV per atom and volumes by 1% on average. Its competing phases and elements may have used any of our builds. Put on one zero, their energies agreed within 0.13 meV per atom in nine of ten, but about one magnetic run in fifty ended in another state."}, "notes": ["A learned potential took the relaxation's first steps, and DFT finished it. No distortion of lower symmetry was looked for, except any that an order of spins or orbitals brings, so the crystal may be unstable against one.", "The values with spin–orbit coupling rest on a further run, with no atom moved and the spins started along c. All the others leave it out.", "The hull is built from a list of measured and predicted phases of these elements, in the same method. Most of those were relaxed by a learned potential and then loosely by DFT, which in a few left the potential's cell as it was.", "The energies of the metals with a U, and of O₂, F₂ and Cl₂, each have a shift that is fitted to measured formation enthalpies.", "A label such as Sn1 counts that element's sites, in the structure's order.", "In our tests on oxides, the gap in r²SCAN with a U missed measured ones by 0.5 eV on average, and was about as often too wide as too narrow.", "r²SCAN+U can choose the wrong magnetic order, or give one to a crystal that really has none."], "caution": "Some of these results are doubtful; see the notes after them.", "values": {"formation_energy_eV_per_atom": -2.386, "energy_above_hull_meV_per_atom": 59, "band_gap_eV": 0.53, "gap_is_direct": false, "least_direct_gap_eV": 0.55, "density_g_per_cm3": 3.68, "volume_Å3_per_atom": 12.72, "magnetic_order": "ferrimagnetic", "kind_of_order_is_decided_in_this_method": false, "net_moment_μB_per_formula_unit": 2.0, "formation_energy_with_spin_orbit_eV_per_atom": -2.384, "band_gap_with_spin_orbit_eV": 0.53, "dimensions_of_bonding": 3, "is_polar": true, "nearest_neighbours_Å": {"P–O": 1.5, "V–O": 1.82, "Co–O": 1.95, "Mg–O": 1.97, "Sn–O": 2.2}, "neighbours": {"Mg": "5 O at 1.97 to 2.28 Å", "Co": "6 O at 1.95 to 2.48 Å [CoO₆ octahedron, uneven bonds, angles 71 to 110°]", "Sn1": "5 O at 2.25 to 2.63 Å [1 more O at 3.08 Å]", "Sn2": "3 O (1 at 2.20, 1 at 2.24 and 1 at 2.33 Å) [distorted SnO₃ trigonal pyramid]", "V1 and V3": "6 O at 1.90 to 2.15 Å [VO₆ octahedron, uneven bonds, angles 76 to 99°]", "V2": "6 O at 1.82 to 2.00 Å [VO₆ octahedron, uneven bonds, angles 83 to 97°]", "P1, P2, P3, P4, P5 and P6": "4 O at 1.50 to 1.59 Å", "O1 and O21": "1 P at 1.54 to 1.55 Å, 1 V at 2.05 to 2.06 Å and 1 Mg at 2.04 to 2.28 Å", "O2": "1 P at 1.56 Å, 1 Mg at 1.99 Å and 1 Co at 2.08 Å", "O3, O7, O8, O9, O12, O13, O14, O17, O19, O23 and O24": "1 P at 1.50 to 1.57 Å and 1 V at 1.82 to 2.00 Å (P–O–V 140 to 169°)", "O4, O20 and O22": "1 P at 1.54 to 1.58 Å, 1 Co at 2.07 to 2.25 Å and 1 Sn at 2.20 to 2.29 Å", "O5": "1 P at 1.51 Å and 1 Co at 1.95 Å (P–O–Co 132°)", "O6": "1 P at 1.55 Å, 1 Mg at 1.97 Å and 1 V at 2.12 Å", "O10, O15 and O16": "1 P at 1.52 to 1.56 Å, 1 V at 2.00 to 2.15 Å and 1 Sn at 2.36 to 2.63 Å", "O11": "1 P at 1.59 Å, 1 V at 2.00 Å (P–O–V 131°) and 1 Sn at 2.25 Å", "O18": "1 P at 1.58 Å, 1 Mg at 2.11 Å, 1 Sn at 2.33 Å and 1 Co at 2.48 Å"}, "shortest_distances_of_other_pairs_Å": {"Mg–Co": 3.13, "Co–Sn": 3.17, "Mg–V": 3.27, "Sn–V": 3.28, "Mg–Sn": 3.53}, "lowest_mixture_of_other_formulas": [{"formula": "VPO4", "space_group": "Cmcm", "share_of_atoms": 0.378, "formation_energy_eV_per_atom": -2.574, "structure_is_from": "the Materials Project"}, {"formula": "MgCo2(PO4)2", "space_group": "P2_1/c", "share_of_atoms": 0.176, "formation_energy_eV_per_atom": -2.353, "structure_is_from": "the Materials Project"}, {"formula": "Mg3V4(PO4)6", "space_group": "P-1", "share_of_atoms": 0.167, "formation_energy_eV_per_atom": -2.71, "structure_is_from": "the Materials Project"}, {"formula": "SnPO4", "space_group": "P2_1/c", "share_of_atoms": 0.162, "formation_energy_eV_per_atom": -2.233, "structure_is_by_analogy": true}, {"formula": "Sn3(PO4)2", "space_group": "P2_1/c", "share_of_atoms": 0.117, "formation_energy_eV_per_atom": -2.084, "structure_is_from": "the Materials Project"}], "energy_above_that_mixture_meV_per_atom": 59}, "structure": {"cell": {"a": 8.268, "b": 8.467, "c": 9.086, "alpha": 63.09, "beta": 63.16, "gamma": 60.19}, "sites": [["Mg", "1a", 0.0087, 0.0056, -0.0039], ["Co", "1a", 0.9908, 0.7283, 0.8696], ["Sn", "1a", 0.4576, 0.0696, 0.8108], ["Sn", "1a", 0.8392, 0.5898, 0.2784], ["V", "1a", 0.1865, 0.9074, 0.2974], ["V", "1a", 0.4564, 0.2366, 0.4079], ["V", "1a", 0.6693, 0.4257, 0.7908], ["P", "1a", 0.0748, 0.1135, 0.6025], ["P", "1a", 0.2838, 0.5993, 0.1099], ["P", "1a", 0.3603, 0.5355, 0.5968], ["P", "1a", 0.5697, 0.0456, 0.1007], ["P", "1a", 0.7874, 0.8242, 0.593], ["P", "1a", 0.8522, 0.3171, 0.1066], ["O", "1a", 0.0417, 0.1492, 0.1354], ["O", "1a", 0.0831, 0.9527, 0.7768], ["O", "1a", 0.1153, 0.0489, 0.4565], ["O", "1a", 0.1176, 0.59, 0.078], ["O", "1a", 0.1645, 0.5523, 0.7314], ["O", "1a", 0.2108, 0.8074, 0.1093], ["O", "1a", 0.2397, 0.1834, 0.5577], ["O", "1a", 0.2927, 0.4737, 0.2922], ["O", "1a", 0.3553, 0.6741, 0.4178], ["O", "1a", 0.4449, 0.94, 0.1373], ["O", "1a", 0.4551, 0.328, 0.5771], ["O", "1a", 0.4731, 0.5542, 0.97], ["O", "1a", 0.4971, 0.1361, 0.2389], ["O", "1a", 0.4988, 0.5532, 0.6516], ["O", "1a", 0.5718, 0.1901, 0.9183], ["O", "1a", 0.5966, 0.9826, 0.5496], ["O", "1a", 0.6838, 0.2926, 0.2716], ["O", "1a", 0.7864, 0.8986, 0.0918], ["O", "1a", 0.7829, 0.6287, 0.6572], ["O", "1a", 0.7803, 0.8779, 0.742], ["O", "1a", 0.8356, 0.2866, 0.9585], ["O", "1a", 0.8541, 0.5136, 0.065], ["O", "1a", 0.8809, 0.2782, 0.6298], ["O", "1a", 0.9576, 0.8426, 0.4304]], "relaxed_in": "r²SCAN+U (U = 2.3 eV on Co and 1 eV on V)", "before_relaxation": {"source": "a calculated one from the Materials Project", "space_group": "P1", "cell": {"a": 8.459, "b": 8.585, "c": 9.187, "alpha": 62.19, "beta": 62.82, "gamma": 60.5}, "sites": [["Mg", "1a", 0, 0, 0], ["Co", "1a", 0.9916, 0.712, 0.8714], ["Sn", "1a", 0.4621, 0.0617, 0.8173], ["Sn", "1a", 0.8402, 0.5806, 0.2932], ["V", "1a", 0.1826, 0.9127, 0.2961], ["V", "1a", 0.4564, 0.2364, 0.4082], ["V", "1a", 0.6724, 0.4256, 0.789], ["P", "1a", 0.0746, 0.1123, 0.6027], ["P", "1a", 0.2839, 0.6038, 0.1051], ["P", "1a", 0.367, 0.5309, 0.5976], ["P", "1a", 0.5685, 0.0456, 0.1056], ["P", "1a", 0.7868, 0.8258, 0.5895], ["P", "1a", 0.8543, 0.315, 0.106], ["O", "1a", 0.0433, 0.1505, 0.1297], ["O", "1a", 0.0748, 0.95, 0.7788], ["O", "1a", 0.1126, 0.0544, 0.4541], ["O", "1a", 0.113, 0.5961, 0.0835], ["O", "1a", 0.1902, 0.532, 0.753], ["O", "1a", 0.2166, 0.8121, 0.1006], ["O", "1a", 0.24, 0.1776, 0.5617], ["O", "1a", 0.3011, 0.4767, 0.2868], ["O", "1a", 0.3367, 0.6768, 0.4266], ["O", "1a", 0.4435, 0.9426, 0.1393], ["O", "1a", 0.4513, 0.328, 0.5755], ["O", "1a", 0.4662, 0.5594, 0.9609], ["O", "1a", 0.4895, 0.1389, 0.2416], ["O", "1a", 0.5213, 0.5485, 0.6281], ["O", "1a", 0.5783, 0.1892, 0.9198], ["O", "1a", 0.5947, 0.9804, 0.5542], ["O", "1a", 0.6891, 0.2856, 0.2726], ["O", "1a", 0.7779, 0.8989, 0.1053], ["O", "1a", 0.7863, 0.6285, 0.6489], ["O", "1a", 0.7889, 0.8673, 0.7395], ["O", "1a", 0.8353, 0.2873, 0.9585], ["O", "1a", 0.8559, 0.5107, 0.0664], ["O", "1a", 0.8867, 0.2795, 0.6257], ["O", "1a", 0.9495, 0.8513, 0.4226]]}}, "notes_on_the_results": {"notes": ["The lowest orders that were compared lie within 1 meV per magnetic atom of each other, so in this method the crystal would order only below about 10 K, if at all, unless other pairs of spins couple more strongly.", "Through its 5 O, Mg shares edges with 1 Co, 1 V and 1 P, and corners with 1 Sn, 1 V and 3 P. Through its 6 O, Co shares a face with 1 Sn, an edge with 1 Mg, and corners with 1 Sn and 6 P. Through its 5 O, Sn1 shares edges with 1 V and 2 P, and corners with 1 Co, 2 V and 1 P. Through its 3 O, Sn2 shares a face with 1 Co, and corners with 1 Mg and 3 P. Through its 6 O, V1 shares an edge with 1 Mg, and corners with 1 Sn and 6 P. Through its 6 O, V2 shares an edge with 1 Sn, and corners with 6 P. Through its 6 O, V3 shares corners with 1 Mg, 1 Sn and 6 P. Through its 4 O, each P shares edges with 0 to 1 Mg and 0 to 1 Sn, and corners with 0 to 1 Mg, 1 Co, 0 to 1 Sn and 3 V.", "The formation energy is relative to hcp Mg, Co's fitted energy, grey Sn, V's fitted energy, black P (measured enthalpies usually start from red P or else from white P, which lies higher) and O₂'s fitted energy.", "No other structure of this formula was found to lie lower.", "The magnetic order is undecided, since the lowest states are too close to rank with confidence.", "Occupations of the d shells' natural orbitals, out of 1 for each spin, with U = 2.3 eV on Co and 1 eV on V: Co, majority 1.00 × 3, 0.99 × 2 and minority 1.00, 0.99, 0.10, 0.09, 0.03; V1, majority 0.99, 0.97, 0.24, 0.19, 0.14 and minority 0.20, 0.18, 0.10, 0.07, 0.06; V2, majority 0.99, 0.32, 0.27, 0.26, 0.25 and minority 0.28, 0.25, 0.17 × 2, 0.10; V3, majority 0.99, 0.98, 0.24, 0.19, 0.14 and minority 0.20, 0.17, 0.10, 0.07, 0.06.", "The electrons with a U may settle in several states, and this is the lowest that a search found in this cell.", "The band gap is indirect, from the zone-boundary point k = (0.5, 0, 0.5) to the zone-boundary point k = (0, 0.5, 0). Both edges of the gap belong to the majority spin. The least direct gap within one spin lies at a point near k = (0.04, −0.25, 0.11). Here k is in the reciprocal axes of the conventional cell."]}, "run_times": {"relaxation_and_ground_state": ["The learned potential PET-OMat, first guess at the structure, which DFT may not use (37 atoms): 20 s on 4 vCPUs (AMD EPYC).", "r²SCAN+U single point, 46 runs (spin-polarised): from 39 s (37 atoms, 12 k-points, light settings) to 11 min (74 atoms, 18 k-points, light settings) on 4 vCPUs, summing to 2.5 h.", "r²SCAN+U single point, 22 runs: from 13 s (37 atoms, 3×3×3 k-mesh, light settings) to 3.5 min (74 atoms, 40 k-points, spin-polarised) on 16 vCPUs, summing to 22 min.", "r²SCAN+U single point, 16 runs (spin-polarised): from 6 s (74 atoms, 18 k-points, light settings) to 12 s (74 atoms, 40 k-points) on one H100 GPU, summing to 1.7 min.", "r²SCAN+U search for the lowest filling of the orbitals, 2 runs (37 atoms, 8 k-points, spin-polarised, light settings): 3.4 to 32 min each on 4 vCPUs (Intel Xeon).", "r²SCAN+U relaxation (37 atoms, 48 k-points, spin-polarised, 12 steps): 18 s on one H100 GPU.", "r²SCAN+U relaxation (37 atoms, 48 k-points, spin-polarised, 7 steps): 2.7 min on 16 vCPUs (AMD EPYC).", "r²SCAN+U single point with band energies, 3 runs (37 atoms, spin-polarised): from 31 s (3×3×3 k-mesh, bands at 19 k-points) to 2.7 min (80 k-points, bands at 199 k-points) on 16 vCPUs (AMD EPYC), summing to 5.7 min.", "r²SCAN+U+SOC single point with band energies (37 atoms, 3×3×3 k-mesh, bands at 19 k-points): 2.6 min on 16 vCPUs (Intel Xeon 6975P-C).", "Together these used 21 vCPU-hours and 2.0 min of an H100."]}}